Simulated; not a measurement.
{"formula": "Al4Sb3As", "space_group": "P-43m", "property": "a dopant's or impurity's charge states, levels and formation energy", "of": {"defect": "F on As's site"}, "series": ["Guests on As's site in Al4Sb3As (P-43m)", "F on As's site in different crystals"], "results": {"r²SCAN+rVV10": {"method": {"name": "r²SCAN+rVV10 supercell at one k-point, searched from several starting structures in PBEsol, corrected for its size, and set against HSE06's band edges, with the energies of the states that are stable or nearly so from a larger supercell of 96 atoms at four k-points", "program": "VASP 6.6.1 for the supercells and the alignment of the band edges, and our DFT code for the host's permittivities, gap in HSE06 and competing phases, with our own scripts for the search, the relaxations and the size correction", "known_error": "As it's run here, against 16 measured levels of s and p elements on a site (12 in Si or Ge), this method was 0.09 eV off on average, or 7% of the gap (34% at worst), where guessing mid-gap is 31% off. That passed our mark. It gave no value for 2 more. The tests of the method as it's run here weren't blind: the calculation, and our rules for which values count, were refined after results on those cases had been seen, though nothing was fitted to them. Formation energies were checked only for 8 interstitial 3d metals in Si, and were 0.43 eV (16%) from measured ones on average, and mostly too low.", "formation_energies": "They are VASP's, all raised by 0.05 eV, which is our DFT code's difference from it on single points at a charge of 0, each with its own elements. That is because VASP's PAW files here are lighter."}, "values": {"host_band_gap_in_HSE06_eV": 1.42, "stable_charges": [2, 0, -2], "further_charges_may_be_stable": true, "transition_levels": [{"charges": "+2/0", "above_valence_band_eV": 0.42, "below_conduction_band_eV": 1.0}, {"charges": "0/-2", "above_valence_band_eV": 1.24, "below_conduction_band_eV": 0.18}], "formation_energy_with_fermi_level_at_valence_band_top_eV": {"+2": 2.08, "+1": 2.65, "0": 2.92, "-1": 4.22, "-2": 5.41}, "formation_energy_with_fermi_level_in_mid_gap_eV": 2.92, "growth_for_these_energies": {"favours_the_defect": "most", "chemical_potentials_from_elements_at_0_K_eV": {"F": -5.22, "As": -1.22}, "in_equilibrium_with": ["the phases into which the crystal would decompose, in its place", "elemental Al", "solid AlAs from the Materials Project", "solid AlF₃ from the Materials Project"]}, "capture_of_a_carrier": {"check_of_the_relaxation_energy": {"method": "r²SCAN+rVV10 in VASP, on its own structures, corrected for each cell's size", "in_the_first_supercell_at_one_k_point_eV": 0.28}, "charge_before": 2, "captures": "electron", "zero_phonon_line_eV": 0.86, "relaxation_energy_eV": 0.28, "mean_phonon_energy_meV": 13, "huang_rhys_factor": 21.3, "classical_barrier_to_nonradiative_capture_eV": 0.3, "emission_peak_if_radiative_eV": 0.58, "emission_width_at_300_K_eV": 0.29}}, "bader_charges": {"method": "Bader's partition of r²SCAN+rVV10's density in our DFT code, on VASP's structures and spins, in units of e. They are usually much smaller than formal charges.", "doubt": "For this defect, or for many in silicon, our DFT code warned of the partition, or left some electrons in basins without a nucleus. So all these charges may be far off.", "by_the_cell's_charge": {"+2": {"guest": -0.98, "atom_that_it_replaces": -2.03, "nearest_neighbours": [{"element": "Al", "count": 2, "mean_charge": 2.02, "in_the_perfect_crystal": 1.91}]}, "0": {"guest": -1.01, "atom_that_it_replaces": -2.03, "nearest_neighbours": [{"element": "Al", "count": 2, "mean_charge": 2.0, "in_the_perfect_crystal": 1.91}]}, "−2": {"guest": -1.01, "atom_that_it_replaces": -2.03, "nearest_neighbours": [{"element": "Al", "count": 2, "mean_charge": 1.65, "in_the_perfect_crystal": 1.91}]}}}, "second_code": {"method": "Our DFT code repeated the stable states in r²SCAN+rVV10 as single points on VASP's structures and spins, with its own PAW files and its own energies of the elements. It then searched each for a lower electronic state, with the spin free and the atoms held. The structures, the band edges, any change in a larger supercell and any hydrogen-like estimate are taken from the first calculation, so those aren't checked.", "levels_above_valence_band": {"(+2/0)": {"VASP_eV": 0.42, "dft_eV": 0.45, "difference_as_percent_of_the_gap": 2.0}, "(0/−2)": {"VASP_eV": 1.24, "dft_eV": 1.25, "difference_as_percent_of_the_gap": 0.8}}, "formation_energy_from_the_elements_in_mid_gap": {"VASP_eV": -1.13, "dft_eV": -1.08, "difference_as_percent": 4.4}, "search_by_charge": {"+2": "It found no state more than 0.05 eV lower.", "0": "It found no state more than 0.05 eV lower.", "−2": "It found no state more than 0.05 eV lower."}}}, "HSE06": {"method": {"name": "HSE06 supercell at one k-point, with the atoms relaxed from where r²SCAN+rVV10 left them after a search in PBEsol, and also from where the other hybrid did, and corrected for its size, with r²SCAN+rVV10's changes of energy in a larger supercell of 96 atoms at four k-points", "program": "Our DFT code, after the semilocal runs in VASP 6.6.1, with our own scripts for the search, the relaxations and the size correction", "known_error": "As it's run here, against 18 measured levels of s and p elements on a site (13 in Si or Ge), this method was 0.08 eV off on average, or 9% of the gap (36% at worst), and mostly too high, where guessing mid-gap is 32% off. That passed our mark. The tests of the method as it's run here weren't blind: the calculation, and our rules for which values count, were refined after results on those cases had been seen, though nothing was fitted to them."}, "values": {"host_band_gap_eV": 1.42, "stable_charges": [2, 0, -2], "transition_levels": [{"charges": "+2/0", "above_valence_band_eV": 0.47, "below_conduction_band_eV": 0.96}, {"charges": "0/-2", "above_valence_band_eV": 1.2, "below_conduction_band_eV": 0.22}]}}, "DD-RSH-CAM": {"method": {"name": "DD-RSH-CAM supercell at one k-point, with the atoms relaxed from where r²SCAN+rVV10 left them after a search in PBEsol, and also from where the other hybrid did, and corrected for its size, with r²SCAN+rVV10's changes of energy in a larger supercell of 96 atoms at four k-points", "program": "Our DFT code, after the semilocal runs in VASP 6.6.1, with our own scripts for the search, the relaxations and the size correction", "known_error": "As it's run here, against 16 measured levels of s and p elements on a site (13 in Si or Ge), this method was 0.10 eV off on average, or 10% of the gap (42% at worst), and mostly too high, where guessing mid-gap is 31% off. That passed our mark. It gave no value for 2 more. The tests of the method as it's run here weren't blind: the calculation, and our rules for which values count, were refined after results on those cases had been seen, though nothing was fitted to them."}, "values": {"host_band_gap_eV": 1.47, "stable_charges": [2, 0, -2], "further_charges_may_be_stable": true, "transition_levels": [{"charges": "+2/0", "above_valence_band_eV": 0.46, "below_conduction_band_eV": 1.01}, {"charges": "0/-2", "above_valence_band_eV": 1.2, "below_conduction_band_eV": 0.28}]}}}, "formation_energy_from_the_elements_in_mid_gap": {"about": "The guest comes from its element at 0 K, and any atom that it replaces returns to its own, so no compound limits their chemical potentials. The Fermi level is in the middle of HSE06's gap, and each method has its own lowest charge there. The elements have r²SCAN's structures and magnetic orders in each method, but for weak moments and moves worth under 0.05 eV, and any change that r²SCAN found in a larger supercell is added in each. Unless it's noted otherwise, the r²SCAN and rev-vdW-DF2 values are VASP's, shifted by our DFT code's difference from it on single points in r²SCAN. The HSE06 value comes from the same code and supercells as its levels, with no dispersion forces. The rev-vdW-DF2 value comes from single points in VASP on r²SCAN's structures and spins, at each charge within 0.5 eV of the lowest in r²SCAN. HSE06's and rev-vdW-DF2's formation energies haven't been checked against measurements.", "r²SCAN+rVV10": {"program": "VASP, shifted towards our DFT code", "charge": 0, "energy_eV": -1.08}, "HSE06": {"program": "our DFT code", "charge": 0, "energy_eV": -0.89, "by_charge_with_fermi_level_at_valence_band_top_eV": {"+2": -1.82, "0": -0.89, "−2": 1.51}}, "rev-vdW-DF2": {"program": "VASP, shifted towards our DFT code", "charge": 0, "energy_eV": -1.43}, "agreement": {"on_the_sign": "they agree", "spread_eV": 0.54, "spread_as_percent_of_the_mean_size": 48}}, "explaining_quantities": {"about": "These are for the first supercell, and the charges that came out stable, except those whose energy is only an estimate. Each functional relaxes from the last one's structure, and stops once it's predicted to gain under 8 meV more (16 in r²SCAN, after its first step), so distances may be a few hundredths of an Å off its own minimum, or still the last one's. One k-point can split bonds that should be equal, by as much as 6% for a soft centre in a narrow gap, and so a splitting of that size doesn't show a real distortion. A guest's move off its site may be false too. Orbitals are Kohn–Sham ones at the supercell's one k-point, which misses the band edges, and count from that functional's own valence-band top with no correction for the cell's charge, so they aren't transition levels. The nearest atoms needn't all be bonded.", "host_band_edges_on_r²SCAN+rVV10's_structure_with_the_mean_potentials_aligned": {"r²SCAN+rVV10": {"valence_band_top_eV": 0.0, "conduction_band_bottom_eV": 1.13}, "HSE06": {"conduction_band_bottom_eV": 1.17}}, "host_static_permittivity_in_r²SCAN_principal_values": [11.3, 11.3, 11.3], "r²SCAN+rVV10": {"moments_and_shares": "within VASP's atomic spheres", "nearest_atoms_of_the_replaced_atom_Å": {"Al": [2.51, 2.51, 2.51, 2.51]}, "by_charge": {"+2": {"nearest_atoms_Å": {"Al": [1.89, 1.9], "Sb": [3.61, 3.62]}, "guest_off_its_site_Å": 1.1, "largest_move_of_a_host_atom_Å": 0.82, "the_cell's_moment_μB": 0, "highest_filled_orbital": {"eV": -0.59, "percent_on_the_guest": 0}, "lowest_empty_orbital": {"eV": 0.97, "percent_on_the_guest": 2}}, "0": {"nearest_atoms_Å": {"Al": [1.88, 1.9, 3.33, 3.33]}, "guest_off_its_site_Å": 1.37, "largest_move_of_a_host_atom_Å": 0.63, "the_cell's_moment_μB": 0, "highest_filled_orbital": {"eV": -0.37, "percent_on_the_guest": 0}, "lowest_empty_orbital": {"eV": 1.4, "percent_on_the_guest": 3}}, "-2": {"nearest_atoms_Å": {"Al": [1.79, 1.89], "Sb": [3.35, 3.36]}, "guest_off_its_site_Å": 1.34, "largest_move_of_a_host_atom_Å": 1.69, "the_cell's_moment_μB": 0, "highest_filled_orbital": {"eV": 0.36, "percent_on_the_guest": 1}, "lowest_empty_orbital": {"eV": 1.57, "percent_on_the_guest": 2}}}}, "HSE06": {"moments_and_shares": "Hirshfeld's and Voronoi's, in our DFT code", "nearest_atoms_of_the_replaced_atom_Å": {"Al": [2.51, 2.51, 2.51, 2.51]}, "by_charge": {"+2": {"nearest_atoms_Å": {"Al": [1.89, 1.91], "Sb": [3.61, 3.61]}, "guest_off_its_site_Å": 1.11, "largest_move_of_a_host_atom_Å": 0.86, "the_cell's_moment_μB": 0, "highest_filled_orbital": {"eV": -0.64, "percent_on_the_guest": 0}, "lowest_empty_orbital": {"eV": 1.38, "percent_on_the_guest": 6}}, "0": {"nearest_atoms_Å": {"Al": [1.89, 1.9, 3.34, 3.35]}, "guest_off_its_site_Å": 1.38, "largest_move_of_a_host_atom_Å": 0.62, "the_cell's_moment_μB": 0, "highest_filled_orbital": {"eV": -0.38, "percent_on_the_guest": 1}, "lowest_empty_orbital": {"eV": 1.75, "percent_on_the_guest": 5}}, "-2": {"nearest_atoms_Å": {"Al": [1.8, 1.89], "Sb": [3.36, 3.36]}, "guest_off_its_site_Å": 1.34, "largest_move_of_a_host_atom_Å": 1.72, "the_cell's_moment_μB": 0, "highest_filled_orbital": {"eV": 0.33, "percent_on_the_guest": 1}, "lowest_empty_orbital": {"eV": 1.9, "percent_on_the_guest": 2}}}}, "DD-RSH-CAM": {"moments_and_shares": "Hirshfeld's and Voronoi's, in our DFT code", "nearest_atoms_of_the_replaced_atom_Å": {"Al": [2.51, 2.51, 2.51, 2.51]}, "by_charge": {"+2": {"nearest_atoms_Å": {"Al": [1.89, 1.9], "Sb": [3.61, 3.61]}, "guest_off_its_site_Å": 1.11, "largest_move_of_a_host_atom_Å": 0.85, "the_cell's_moment_μB": 0, "highest_filled_orbital": {"eV": -0.63, "percent_on_the_guest": 0}, "lowest_empty_orbital": {"eV": 1.43, "percent_on_the_guest": 6}}, "0": {"nearest_atoms_Å": {"Al": [1.88, 1.89, 3.33, 3.34]}, "guest_off_its_site_Å": 1.38, "largest_move_of_a_host_atom_Å": 0.62, "the_cell's_moment_μB": 0, "highest_filled_orbital": {"eV": -0.38, "percent_on_the_guest": 1}, "lowest_empty_orbital": {"eV": 1.81, "percent_on_the_guest": 5}}, "-2": {"nearest_atoms_Å": {"Al": [1.76, 1.86], "Sb": [3.35, 3.37]}, "guest_off_its_site_Å": 1.32, "largest_move_of_a_host_atom_Å": 1.78, "the_cell's_moment_μB": 0, "highest_filled_orbital": {"eV": 0.32, "percent_on_the_guest": 1}, "lowest_empty_orbital": {"eV": 1.96, "percent_on_the_guest": 2}}}}}, "structure": {"host": {"relaxed_in": "r²SCAN+rVV10", "relaxed_by": "our DFT code", "cell": {"a": 6.035}, "sites": [["Al", "4e", 0.2401, 0.2401, 0.2401], ["Sb", "3c", 0, 0.5, 0.5], ["As", "1a", 0, 0, 0]], "starting_structure": "an ordered model of a disordered alloy, made by putting other elements into a structure from the Materials Project or the Crystallography Open Database and relaxing it with the learned potential PET-OMat"}, "defect_in_r²SCAN+rVV10": {"supercell_vectors_Å": [[-6.035, -6.035, 6.035], [-6.035, 6.035, 6.035], [-6.035, 0.0, -12.07]], "the_16_nearest_atoms_from_the_guest_by_charge_Å": {"+2": [["Al", -0.56, 1.28, -1.27], ["Al", -0.55, -1.29, 1.29], ["Sb", -1.98, 0.05, 3.02], ["Sb", -1.98, -0.04, -3.02], ["Sb", -1.98, 3.03, 0.06], ["Sb", -2.01, -3.03, -0.01], ["Al", 3.02, -1.89, -1.93], ["Al", 3.07, 1.92, 1.86], ["Al", -3.57, -1.47, -1.47], ["Al", -3.59, 1.45, 1.45], ["Sb", 1.07, -2.84, 2.82], ["Sb", 1.02, 2.85, -2.84], ["Sb", 0.97, -3.02, -3.03], ["Sb", 1.08, 3.07, 3.04], ["Al", -0.28, 1.37, 4.58], ["Al", -0.29, 4.61, 1.36]], "0": [["Al", -0.36, -1.31, 1.3], ["Al", -0.39, 1.32, -1.3], ["Al", 3.0, 1.04, 0.99], ["Al", 2.98, -1.03, -1.06], ["Sb", -1.77, -0.05, -3.05], ["Sb", -1.77, 0.02, 3.06], ["Sb", -1.76, 3.07, 0.09], ["Sb", -1.79, -3.07, 0.01], ["Al", -3.32, -1.45, -1.43], ["Al", -3.34, 1.58, 1.61], ["Sb", 1.41, -2.75, -2.74], ["Sb", 1.54, 2.77, 2.71], ["Sb", 1.4, -2.8, 2.76], ["Sb", 1.27, 2.83, -2.84], ["Al", -0.01, 1.45, 4.45], ["As", -4.7, 0.02, 0.11]], "-2": [["Al", -1.19, 0.59, -1.2], ["Al", 1.08, -1.07, 1.11], ["Sb", -2.7, 1.93, 0.46], ["Sb", 0.47, 1.91, -2.72], ["Al", 2.05, -2.53, -0.87], ["Al", -0.89, -2.57, 2.01], ["Sb", 0.55, 1.59, 3.19], ["Sb", 3.27, 1.64, 0.53], ["Sb", -2.58, -1.2, -2.6], ["Al", -0.95, 3.35, 1.9], ["Al", 1.92, 3.35, -0.98], ["Sb", -2.62, -1.22, 3.48], ["Sb", 3.49, -1.21, -2.66], ["Al", -4.17, 0.25, 1.91], ["Al", 1.88, 0.23, -4.24], ["Sb", 3.23, -1.21, 3.2]]}}}, "notes": {"on all the methods": ["Charges from +2 to −2 were calculated, in a supercell of 48 atoms whose images lie 10.5 Å apart. There, at one mean-value k-point, away from Γ, VASP relaxed 90 defect structures with PBEsol, and then, with r²SCAN+rVV10, the best at each charge that the defect held. A relaxation stops, often at its first step in the second functional, once it is predicted to gain under 4 meV more in the first or 8 meV in the second (16 after its first step), and that gain is counted. One that runs out of steps may have up to 50 meV left. The size correction (after Kumagai and Oba) uses a static permittivity of 11.3. Of the structures in PBEsol, 60 began from random distortions, at charges of +2, +1, 0, −1 and −2. Where PBEsol left other forms near the best there, the lowest few were relaxed in r²SCAN+rVV10 too. Last, eleven in PBEsol began from the best structure of a nearby charge. That stage found no clearly lower state that is counted.", "That near the conduction-band bottom, and at so high a charge, (0/−2) may not lie in the gap at all, given the error of the correction for the cell's size.", "Only the nearest neighbours are listed, so longer bonds may be left out.", "Every value leaves out spin–orbit coupling, which in r²SCAN+rVV10 narrows the host's gap by 0.18 eV (16%).", "The host was relaxed with its symmetry kept. On a coarser k-mesh that both codes took, VASP's gap with the supercell's PAW files differs from our DFT code's in HSE06 by +0.018 eV (+1.3%), and in DD-RSH-CAM by +0.088 eV (+6.0%). The conduction-band bottom is set by our DFT code's gap, so depths below it from VASP's cells would change by as much against VASP's own.", "DD-RSH-CAM's share of exact exchange comes from the electronic permittivity in r²SCAN, and wasn't made self-consistent. Fitted to the screening in the random-phase approximation on r²SCAN's bands, its inverse range is 1.16 Å⁻¹.", "The search can still miss a lower structure. In 91 settled defects of a random sample, twelve further random starting structures at each charge that they held lowered the least energy at some Fermi level by over 0.1 eV in 11, in r²SCAN's first supercell. The median of those falls was 0.4 eV (17% of the gap), and the largest 1.9 eV. Counting unstable charges too, 27 of 424 states fell by over 0.1 eV. This record's values include no such further random structures.", "To scale any error here, 0.1 eV is 7% of this crystal's gap in HSE06. The tests and other runs of ours that the methods' notes cite mostly used earlier builds of the programs."], "on r²SCAN+rVV10": ["Aligned by the mean electrostatic potential, HSE06's valence-band top lies 0.26 eV below r²SCAN+rVV10's, and its conduction-band bottom 0.04 eV above r²SCAN+rVV10's, whose gap is 1.13 eV with the supercell's settings. Unless it is said below, a deep level stays put while those edges move, so its depth changes by that edge's shift.", "With r²SCAN+rVV10, VASP also relaxed the states that are stable or nearly so in a larger supercell, of 96 atoms whose images lie 14.8 Å apart, and corrected them likewise. That changed their energies by −0.05 eV at +2, −0.06 eV at +1, −0.03 eV at 0, −0.11 eV at −1 and −0.06 eV at −2. In that cell they and the perfect crystal were last relaxed with four k-points in place of one, which by itself changed their energies by up to 0.12 eV. The results include those changes, while the structures and the relaxation that follows a capture are the first cell's. Any other charge takes the change of the nearest one that was repeated. Counting from the valence-band top, the first cell alone gave (+2/0) at 0.41 eV; (0/−2) at 1.26 eV.", "The level (+2/0) takes more than one electron at once (negative U), and there the charge +1 lies 0.14 eV higher. The level (0/−2) takes more than one electron at once, but there the charge −1 lies 0.05 eV higher, so near that a negative U isn't shown.", "At a charge of +2, it has 2 Al at 1.90 Å, where As had 4 Al at 2.51 Å (of which 2 Al are now 4.06 Å away), and lies 1.1 Å off the site, and 2 Al atoms have moved 0.8 Å away from the defect's site. At a charge of 0, it has 2 Al at 1.89 Å, where As had 4 Al at 2.51 Å (of which 2 Al are now 3.33 Å away), and lies 1.4 Å off the site. At a charge of −2, it has 2 Al at 1.79 to 1.89 Å, where As had 4 Al at 2.51 Å (of which 2 Al are now 3.38 Å away), and lies 1.3 Å off the site, and one Al atom has moved 1.7 Å towards the defect's site.", "These energies put the crystal 26 meV per atom above its competing phases of other formulas, which is within the functional's error, so it is taken as level with them, which narrows the chemical potentials' range or fixes them.", "At a charge of +2 the defect can capture an electron from the conduction-band bottom, which frees 0.86 eV. The atoms then move, by 4.0 amu^½ Å in mass-weighted distance, and give 0.28 eV to phonons, so the emission peaks at 0.58 eV. Of that relaxation, 0.03 eV is the correction for the cell's size, mostly for the ions' polarisation beyond it. The motion and its forces are only those within the cell. By the forces that set off that motion, the phonons' mean energy is 13 meV, and so the Huang–Rhys factor is 21. That makes the band 0.14 eV wide at half its height in the cold, and 0.29 eV at 300 K. The two states' parabolas cross 0.30 eV up, which is the classical barrier to capture without light. Any error in HSE06's gap passes into these energies. This capture is at the level (+2/+1), 0.56 eV above the valence-band top and 0.86 eV below the conduction-band bottom. That isn't among the levels above, since the state at a charge of +1 misses being stable by 0.14 eV where it comes nearest. In that state, with one unpaired electron and 50% of the atoms' spin on two Al, it has 2 Al at 1.89 Å, where As had 4 Al at 2.51 Å (of which 2 Al are now 3.62 to 3.73 Å away), and lies 1.2 Å off the site. Stiff modes rule the phonons' mean energy, so the Huang–Rhys factor is a lower bound. In our tests of an earlier version of this method in GaN, emission peaks were 0.15 to 0.9 eV too low, or 4 to 26% of its gap.", "F₂ is taken as no richer than at 1000 K and 1 bar, and all else is at 0 K.", "The chemical potentials rest on energies at 0 K in r²SCAN+rVV10, by our DFT code, of the elements, the host and any competing phases, each relaxed within its symmetry and searched for lower magnetic states in small cells. Those phases were picked from lists of known and predicted crystals by earlier calculations and learned potentials' estimates, so one may have been missed. Unmeasured cells that seem to be only the host with a little of the guest weren't counted."], "on HSE06": ["Our DFT code then relaxed the perfect cell and six of the defect's structures in HSE06, on the same lattice but without dispersion forces. The perfect cell's atoms moved by up to 0.01 Å, which gained 0.00 eV, and the defect's structures were given the same moves beforehand. The valence-band top and the gap of 1.42 eV are HSE06's by our DFT code for the crystal's own cell, whose atoms were relaxed likewise, but on a k-mesh and with its symmetry kept. That hardly changed the gap.", "At each structure's end our DFT code searched for a lower electronic state, with the net spin free. The atoms were held in that search, so it can miss a state that is lower only once they have moved. For the states that count it found none more than 0.03 eV lower.", "At a charge of +1 the defect was also relaxed from the structure and spin that it has in DD-RSH-CAM, which gave no clearly lower state that it holds tightly.", "With r²SCAN+rVV10, VASP also relaxed the states that are stable or nearly so in a larger supercell, of 96 atoms whose images lie 14.8 Å apart, and corrected them likewise. That changed their energies by −0.05 eV at +2, −0.06 eV at +1, −0.03 eV at 0, −0.11 eV at −1 and −0.06 eV at −2. In that cell they and the perfect crystal were last relaxed with four k-points in place of one, which by itself changed their energies by up to 0.12 eV. HSE06 wasn't run in that cell, and its energies at those charges are given the same changes. Any other charge takes the change of the nearest one that was repeated.", "As the Fermi level rises through the gap, the defect's charge goes from +2 to 0, then −2. (+2/0) lies 0.47 eV above the valence-band top and 0.96 eV below the conduction-band bottom. It takes more than one electron at once (negative U), and there the charge +1 lies 0.20 eV higher. (0/−2) lies 1.20 eV above the valence-band top and 0.22 eV below the conduction-band bottom. It takes more than one electron at once (negative U), and there the charge −1 lies 0.12 eV higher.", "Counting from the valence-band top, the study from r²SCAN+rVV10's energies, in the same gap, has (+2/0) at 0.42 eV; (0/−2) at 1.24 eV.", "At a charge of +2, it has 2 Al at 1.90 Å, where As had 4 Al at 2.52 Å (of which 2 Al are now 4.12 Å away), and lies 1.1 Å off the site, and 2 Al atoms have moved 0.9 Å away from the defect's site. At a charge of 0, it has 2 Al at 1.90 Å, where As had 4 Al at 2.52 Å (of which 2 Al are now 3.34 Å away), and lies 1.4 Å off the site. At a charge of −2, it has 2 Al at 1.80 to 1.89 Å, where As had 4 Al at 2.52 Å (of which 2 Al are now 3.40 Å away), and lies 1.3 Å off the site, and one Al atom has moved 1.7 Å towards the defect's site.", "The defect's own relaxation in HSE06 gained 0.01 eV at +2, 0.02 eV at +1, 0.00 eV at 0, 0.01 eV at −1 and 0.01 eV at −2.", "The following capture's numbers are only for information, and aren't settled, since one of its two states isn't counted as stable. At a charge of +2 the defect can capture an electron from the conduction-band bottom, which frees 0.76 eV. The atoms then move, by 4.4 amu^½ Å in mass-weighted distance, and give 0.25 eV to phonons, so the emission peaks at 0.51 eV. Of that relaxation, 0.03 eV is the correction for the cell's size, mostly for the ions' polarisation beyond it. The motion and its forces are only those within the cell. By the forces that set off that motion, the phonons' mean energy is 12 meV, and so the Huang–Rhys factor is 20. That makes the band 0.13 eV wide at half its height in the cold, and 0.27 eV at 300 K. The two states' parabolas cross 0.26 eV up, which is the classical barrier to capture without light. Any error in HSE06's gap passes into these energies. This capture is at the level (+2/+1), 0.66 eV above the valence-band top and 0.76 eV below the conduction-band bottom. That isn't among the levels above, since the state at a charge of +1 misses being stable by 0.20 eV where it comes nearest. In that state, with one unpaired electron and 49% of the atoms' spin on two Al, it has 2 Al at 1.89 Å, where As had 4 Al at 2.52 Å (of which 2 Al are now 3.62 to 3.78 Å away), and lies 1.2 Å off the site."], "on DD-RSH-CAM": ["Our DFT code then relaxed the perfect cell and six of the defect's structures in DD-RSH-CAM, on the same lattice but without dispersion forces. The perfect cell's atoms moved by up to 0.01 Å, which gained 0.00 eV, and the defect's structures were given the same moves beforehand. The valence-band top and the gap of 1.47 eV are DD-RSH-CAM's by our DFT code for the crystal's own cell, whose atoms were relaxed likewise, but on a k-mesh and with its symmetry kept. That hardly changed the gap. DD-RSH-CAM's share of exact exchange falls from 100% at short range to 10% at long range, which is the inverse of the crystal's electronic permittivity, and is half way between at 0.4 Å.", "At each structure's end our DFT code searched for a lower electronic state, with the net spin free. The atoms were held in that search, so it can miss a state that is lower only once they have moved. For the states that count it found none more than 0.03 eV lower.", "At a charge of +1 the defect was also relaxed from the structure and spin that it has in HSE06, which gave no clearly lower state that it holds tightly.", "With r²SCAN+rVV10, VASP also relaxed the states that are stable or nearly so in a larger supercell, of 96 atoms whose images lie 14.8 Å apart, and corrected them likewise. That changed their energies by −0.05 eV at +2, −0.06 eV at +1, −0.03 eV at 0, −0.11 eV at −1 and −0.06 eV at −2. In that cell they and the perfect crystal were last relaxed with four k-points in place of one, which by itself changed their energies by up to 0.12 eV. DD-RSH-CAM wasn't run in that cell, and its energies at those charges are given the same changes. Any other charge takes the change of the nearest one that was repeated.", "As the Fermi level rises through the gap, the defect's charge goes from +2 to 0, then −2. (+2/0) lies 0.46 eV above the valence-band top and 1.01 eV below the conduction-band bottom. It takes more than one electron at once (negative U), and there the charge +1 lies 0.17 eV higher. (0/−2) lies 1.20 eV above the valence-band top and 0.28 eV below the conduction-band bottom. It takes more than one electron at once, but there the charge −1 lies 0.09 eV higher, so near that a negative U isn't shown.", "Counting from the valence-band top, the study from r²SCAN+rVV10's energies, in HSE06's gap of 1.4 eV, has (+2/0) at 0.42 eV; (0/−2) at 1.24 eV. That puts (+2/0) 1.00 eV and (0/−2) 0.18 eV below HSE06's conduction-band bottom.", "At a charge of +2, it has 2 Al at 1.89 Å, where As had 4 Al at 2.51 Å (of which 2 Al are now 4.11 Å away), and lies 1.1 Å off the site, and 2 Al atoms have moved 0.8 to 0.9 Å away from the defect's site. At a charge of 0, it has 2 Al at 1.89 Å, where As had 4 Al at 2.51 Å (of which 2 Al are now 3.33 Å away), and lies 1.4 Å off the site. At a charge of −2, it has 2 Al at 1.76 to 1.86 Å, where As had 4 Al at 2.51 Å (of which 2 Al are now 3.39 Å away), and lies 1.3 Å off the site, and one Al atom has moved 1.8 Å towards the defect's site.", "The defect's own relaxation in DD-RSH-CAM gained 0.01 eV at +2, 0.04 eV at +1, 0.01 eV at 0, 0.04 eV at −1 and 0.05 eV at −2.", "The following capture's numbers are only for information, and aren't settled, since one of its two states isn't counted as stable. At a charge of +2 the defect can capture an electron from the conduction-band bottom, which frees 0.84 eV. The atoms then move, by 4.8 amu^½ Å in mass-weighted distance, and give 0.27 eV to phonons, so the emission peaks at 0.57 eV. Of that relaxation, 0.03 eV is the correction for the cell's size, mostly for the ions' polarisation beyond it. The motion and its forces are only those within the cell. By the forces that set off that motion, the phonons' mean energy is 17 meV, and so the Huang–Rhys factor is 16. That makes the band 0.16 eV wide at half its height in the cold, and 0.28 eV at 300 K. The two states' parabolas cross 0.30 eV up, which is the classical barrier to capture without light. Any error in DD-RSH-CAM's gap passes into these energies. This capture is at the level (+2/+1), 0.63 eV above the valence-band top and 0.84 eV below the conduction-band bottom. That isn't among the levels above, since the state at a charge of +1 misses being stable by 0.17 eV where it comes nearest. In that state, with one unpaired electron and 41% of the atoms' spin on one Al, it has 2 Al at 1.83 Å, where As had 4 Al at 2.51 Å (of which 2 Al are now 3.53 to 4.02 Å away), and lies 1.2 Å off the site."]}, "run_times": ["HSE06 single point, with a search for lower states, in our DFT code, 2 runs (48 atoms): 729 to 768 s each on 8 vCPUs (Intel Xeon).", "HSE06 relaxation, with a search for lower states, in our DFT code, 7 runs (48 atoms): 256 to 1,371 s each on 8 vCPUs (AMD EPYC, Intel Xeon).", "HSE06 band edges of the host in our DFT code, 2 runs (8 atoms): 8 to 11 s each on 16 vCPUs (AMD EPYC).", "HSE06 relaxation of the host's own cell in our DFT code (8 atoms): 12 s on 8 vCPUs (Intel Xeon).", "DD-RSH-CAM single point, with a search for lower states, in our DFT code, 2 runs (48 atoms): 718 to 914 s each on 8 vCPUs (Intel Xeon).", "DD-RSH-CAM relaxation, with a search for lower states, in our DFT code, 7 runs (48 atoms): 301 to 1,811 s each on 8 vCPUs (AMD EPYC, Intel Xeon).", "DD-RSH-CAM band edges of the host in our DFT code, 2 runs (8 atoms): 24 to 34 s each on 16 vCPUs (AMD EPYC, Intel Xeon).", "DD-RSH-CAM relaxation of the host's own cell in our DFT code (8 atoms): 22 s on 8 vCPUs (Intel Xeon).", "HSE06 single point of a reference in our DFT code, 2 runs (2 atoms): 5 to 57 s each on 8 vCPUs (AMD EPYC).", "r²SCAN+rVV10 single point, with a search for lower states, in our DFT code, 4 runs (48 atoms): 96 to 135 s each on 8 vCPUs (Intel Xeon).", "r²SCAN+rVV10 single point of a reference in our DFT code, 2 runs (2 atoms): 4 to 6 s each on 8 vCPUs (AMD EPYC)."]}